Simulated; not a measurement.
{"formula": "CsVN2", "space_group": "Fd-3m", "property": "band gap", "method": {"name": "HSE06, without phonons or spin–orbit coupling, but for the values that name the coupling", "program": "dft", "known_error": "In our tests on 150 semiconductors to which it gave 1 to 4 eV, HSE06 missed the measured gap by 0.3 eV on average, and was up to about 1 eV too narrow in ionic ones."}, "structure": {"origin_choice": 2, "cell": {"a": 8.316}, "sites": [["Cs", "8a", 0.125, 0.125, 0.125], ["V", "8b", 0.375, 0.375, 0.375], ["N", "16d", 0.5, 0.5, 0.5]], "relaxed_in": "r²SCAN", "starting_structure": "a calculated one from the Materials Project"}, "values": {"band_gap_eV": 1.26, "gap_type": "indirect, but nearly direct", "valence_top_at": "L", "conduction_bottom_at": "Γ", "least_direct_gap_eV": 1.28, "least_direct_gap_at": "Γ", "band_gap_with_spin_orbit_eV": 1.25}, "ground_state": {"method": "r²SCAN", "program": "dft", "energy_above_hull_meV_per_atom": 0, "band_gap_eV": 0.77, "magnetic_order": "none"}, "notes_on_the_results": {"notes": ["The gap with spin–orbit coupling is HSE06's, less the 0.01 eV that the coupling takes from the gap in r²SCAN on this structure."]}, "run_times": {"this_property": ["HSE06 single point with band energies (8 atoms, 5×5×5 k-mesh, bands at 1 k-point): 12 s on 16 vCPUs (AMD EPYC).", "HSE06 single point (8 atoms, 5×5×5 k-mesh): 9 s on 16 vCPUs (AMD EPYC).", "r²SCAN+SOC single point with band energies (8 atoms, 5×5×5 k-mesh, with a search for the band edges over many further k-points): 6 s on 16 vCPUs (AMD EPYC).", "Together these used 7.2 vCPU-minutes.", "Of these, the runs added for a study of the band edges with spin–orbit coupling (methods run: r²SCAN+SOC) used 96 vCPU-seconds.", "A calculation may also rest on runs that weren't added for it."]}}